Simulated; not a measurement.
{"material": "Ruddlesden–Popper Sr₂TiO₄ with 2 Sn for Ti in 4 formula units, in the lowest arrangement found, stress-free", "wanted": "its permittivity, soft modes and gap, as a capacitor's dielectric", "series": ["Ruddlesden–Popper Sr₂TiO₄ with 2 M for Ti in 4 formula units, in the lowest arrangement found, stress-free: M changes", "Ruddlesden–Popper Sr₂TiO₄ with n times 1 Sn for Ti, in the lowest arrangement found, stress-free: the share changes"], "method": "Plane-wave PAW DFT in VASP 6.6.1 (a patched build, r10), at 0 K and without spin, in a neutral periodic cell, Sr₈Ti₂Sn₂O₁₆. It has a cutoff of 600 eV, mostly the GW potentials, a correction for Pulay stress, and 8 k-points, moved a quarter of a step off Γ. The learned potential PET-MAD relaxed all 2 distinct arrangements of the added and missing atoms. It then searched for distortions from 35 shaken starts, and PBEsol relaxed its lowest 2 minima and went on from the lowest. Each functional relaxed the atoms and the lattice itself, and went on downhill wherever a vibration at Γ was unstable, alone or with a strain, whose stiffness was taken from the learned potential. So only distortions with this cell's period were tried. Force constants are by central differences: along all 81 directions in PBEsol, and along the soft and polar ones (18 in r²SCAN+rVV10 and 15 in the LDA) in the others, with PBEsol's between the rest. Optical permittivities and Born charges are by perturbation theory, which VASP doesn't have for meta-GGAs. So each permittivity that is labelled r²SCAN+rVV10 has that functional's structure and forces, but PBEsol's optical part and Born charges on that structure. For fields of 1 MV/cm, the atoms are relaxed at fixed strain under the field's forces on their zero-field Born charges, with the symmetry that the field leaves. Gaps are on a finer mesh through Γ. A hybrid's is for the r²SCAN+rVV10 structure, as PBEsol's gap there plus the hybrid's change from it on a coarse mesh. The dielectric-dependent hybrid is PBE0 with its share of exact exchange set to 1 over PBEsol's mean optical permittivity there.", "definitions": "Permittivities are relative and at fixed strain, for one domain with classical ions at 0 K, and have no part from moving walls, hopping defects or carriers. a, b and c are the conventional axes of the ideal Ruddlesden–Popper structure, as this cell deforms them. Where it shears them, values along a, b and c are along the three perpendicular directions that lie nearest to them. A mean is a third of the trace. A numerical range is for every force constant being 0.1 eV/Å² stiffer or softer, and a permittivity is given as over a value where a direction that carries a dipole is too flat to resolve. The permittivity between two fields is the change in electric displacement over the change in field, each applied to the relaxed cell. An axis's soft mode is the lowest transverse vibration that gives at least a tenth of the ions' permittivity along it, or else the one that gives most. Where several give about a tenth, a slight change in the forces can change which that is. A negative frequency is an imaginary one. A polar distortion is one that allows a polarisation which the ions on their ideal sites wouldn't, and may be only a dopant's off-centring. Shifts are from the nearest ideal sites, less the anions' mean shift. Their polarisation has no part from the electrons, and includes that of the atoms that move around a dopant or vacancy, which isn't ferroelectricity. Space groups hold within 0.012 Å, and coordinations are Hoppe's effective ones. A cell's framework is the bonds of the cations on Ti's sites, up to 1.3 times each one's mean length. The cell counts as its phase while it keeps most of the ideal framework's bonds, gains few others, and keeps roughly its shape, so it may be tilted, distorted, or rebuilt around a dopant.", "known_errors": ["Against measurements, where the first method is judged by marks that were set beforehand. In these checks alone, a cell with any polar distortion counts as having a 1/ε of 0, since none of the measured crystals is ferroelectric.", "1/ε of titanates and KTaO₃ at room temperature, in r²SCAN+rVV10, PBEsol and the LDA: 5 values are off by a mean 46%, 61% and 32%, or with signs −43%, −61% and −12% (mark 20%). That misses. Scored again afterwards, with each polar cell's own permittivity: 5 values are off by a mean 36%, 42% and 32%, or with signs −33%, −41% and −12%.", "1/ε of rutile, titanates and BaZrO₃ under 50 K, in r²SCAN+rVV10, PBEsol and the LDA: 6 values are off by a mean 32%, 49% and 31%, or with signs −27%, −49% and −2.7% (mark 20%). That misses.", "1/ε between undoped oxides or their axes, in r²SCAN+rVV10, PBEsol and the LDA: 20 changes are off by 23%, 24% and 26% of their mean size (mark 50%); the sign is right in 20, 20 and 20 of 20 (mark 80%). That passes. Scored again afterwards, with each polar cell's own permittivity: 20 changes are off by 24%, 26% and 26% of their mean size; the sign is right in 20, 19 and 20 of 20.", "1/ε with doping or alloying, in rutile, perovskites and MgO, where Al in rutile has only a sign, in r²SCAN+rVV10, PBEsol and the LDA: 7 changes are off by 132%, 122% and 136% of their mean size (mark 50%); the sign is right in 8, 5 and 7 of 10 (mark 80%). That misses. Scored again afterwards, with each polar cell's own permittivity: 7 changes are off by 62%, 72% and 63% of their mean size; the sign is right in 8, 6 and 7 of 10.", "Whether a crystal, alloy or strained film is ferroelectric when cold, in r²SCAN+rVV10, PBEsol and the LDA: it's right in 17, 15 and 17 of 19 (mark 80%). That passes.", "SrTiO₃'s permittivity between ±1 MV/cm at room temperature, from a fit that is probably extrapolated, and which of two directions in rutile a field lowers more, in r²SCAN+rVV10, PBEsol and the LDA: 1 value is off by 39%, 54% and 17%, or with signs 39%, 54% and 17% (mark 30%); the sign is right in 1, 1 and 1 of 1 (mark 100%). That misses.", "Undoped oxides' soft modes at room temperature, in r²SCAN+rVV10, PBEsol and the LDA: 11 values are off by a mean 17%, 27% and 15%, or with signs −14%, −27% and −9% (mark 15%). That misses.", "Undoped oxides' lattice constants at room temperature, in r²SCAN+rVV10, PBEsol and the LDA: 12 values are off by a mean 0.2%, 0.3% and 1.2%, or with signs −0.2%, −0.3% and −1.2% (mark 0.5%). That passes.", "Undoped oxides' optical permittivity, which for the first method is PBEsol's on its structure, in r²SCAN+rVV10, PBEsol and the LDA: 7 values are off by a mean 15%, 16% and 15%, or with signs 15%, 16% and 15% (mark 10%). That misses.", "Undoped oxides' gaps, mostly optical ones, in HSE06, the dielectric-dependent hybrid, r²SCAN+rVV10, PBEsol and the LDA: 18 values are off by a mean 8%, 6%, 29%, 42% and 40%, or with signs −2.6%, 3.0%, −29%, −42% and −40% (mark 10%); 11 changes are off by 38%, 20%, 38%, 48% and 43% of their mean size (mark 50%); the sign is right in 10, 11, 10, 9 and 10 of 11 (mark 80%). That passes.", "A ferroelectric cell's permittivity is that of one frozen domain. So a dopant or strain that makes it more polar can lower it here, and yet raise it at room temperature, by bringing the Curie point nearer. No such permittivity has a check against measurements.", "A finer k-mesh moved a soft mode's force constant by up to 0.1 eV/Å² in rutile, anatase and SrTiO₃, which is about 3% of a permittivity of 100, and 30% of one of 1,000. Equivalent axes can differ by as much. Four cases were repeated whole on finer meshes, which moved their gaps by under 1%.", "In the first 63 repeats in Quantum ESPRESSO, with other potentials, PBEsol's 1/ε differed by a median 3%. Soft crystals differed more: KTaO₃'s permittivity was about 330 here and 2,500 there, and BaO's 109 and 75.", "A doped cell is one arrangement, and not an average over them. So the arrangement, and the cell's shape, can decide the sign of a change, and of a trend with the share.", "The learned potential slightly favours polar forms. Of the first 135 cells that were searched again from another seed, two ended lower, by 1 and 4 meV per formula unit. "], "doubts": ["Some of these results are doubtful; see the notes after them."], "static_permittivity_along_a_b_c": {"r²SCAN+rVV10": [29.0, 29.0, 16.2], "PBEsol": [28.2, 28.2, 16.9], "LDA": [25.8, 25.8, 15.9]}, "mean_static_permittivity": {"r²SCAN+rVV10": 24.8, "PBEsol": 24.4, "LDA": 22.5}, "principal_static_permittivities": {"r²SCAN+rVV10": [16.2, 28.8, 29.3], "PBEsol": [16.8, 27.7, 28.8], "LDA": [15.8, 25.3, 26.4]}, "optical_permittivity_along_a_b_c": {"PBEsol on the r²SCAN+rVV10 structure": [4.38, 4.38, 4.42], "PBEsol": [4.39, 4.39, 4.4], "LDA": [4.36, 4.36, 4.4]}, "along b (the most polarisable axis in PBEsol)": {"static_permittivity's_numerical_range": {"r²SCAN+rVV10": [28.1, 30.0], "PBEsol": [27.4, 29.0], "LDA": [25.2, 26.5]}, "permittivity_between_fields_of_±1_MV_per_cm": {"r²SCAN+rVV10": 29.0, "PBEsol": 28.2, "LDA": 25.9}, "polarisation_gained_in_each_field_uC_per_cm2": {"r²SCAN+rVV10": [2.48, 2.48], "PBEsol": [2.41, 2.41], "LDA": [2.21, 2.21]}, "energy_stored_in_each_field_J_per_cm3": {"r²SCAN+rVV10": [1.24, 1.24], "PBEsol": [1.2, 1.2], "LDA": [1.11, 1.11]}}, "soft_mode_along_a_b_c_per_cm": {"r²SCAN+rVV10": [111, 111, 198], "PBEsol": [137, 137, 190], "LDA": [144, 144, 199]}, "its_share_of_the_ions'_permittivity": {"r²SCAN+rVV10": [0.12, 0.12, 0.27], "PBEsol": [0.17, 0.17, 0.26], "LDA": [0.19, 0.19, 0.23]}, "the_cell's_lowest_and_highest_optical_vibration_per_cm": {"PBEsol": [65, 784]}, "gap_eV": {"r²SCAN+rVV10": 3.68, "PBEsol": 3.3, "LDA": 3.36, "HSE06": 4.96, "dielectric-dependent hybrid": 5.49}, "dielectric-dependent_hybrid's_share_of_exact_exchange": 0.227, "space_group": {"r²SCAN+rVV10": "Cmmm", "PBEsol": "P2_1/c", "LDA": "P2_1/c"}, "a_b_c_A": {"r²SCAN+rVV10": [3.956, 3.956, 12.589], "PBEsol": [3.973, 3.973, 12.468], "LDA": [3.931, 3.931, 12.358]}, "angles_deg": {"r²SCAN+rVV10": [90.0, 90.0, 90.0], "PBEsol": [90.0, 90.0, 90.0], "LDA": [90.0, 90.0, 90.0]}, "volume_per_formula_unit_A3": {"r²SCAN+rVV10": 98.5, "PBEsol": 98.41, "LDA": 95.5}, "mean_polar_shift_of_Ti_along_a_b_c_A": {"r²SCAN+rVV10": [0.0, 0.0, 0.0], "PBEsol": [0.0, 0.0, 0.0], "LDA": [0.0, 0.0, 0.0]}, "mean_angle_at_the_anions_that_join_octahedra_deg": {"r²SCAN+rVV10": 180.0, "PBEsol": 174.5, "LDA": 174.6}, "saddles_that_it_left": {"PBEsol": ["C2/m, with a vibration of 38i per cm, for a gain of 1.61 meV per formula unit"]}, "what_explains_them_in_r²SCAN+rVV10": {"by_element": {"Sr": {"mean_bond_A": 2.686, "shortest_bond_A": 2.408, "coordination": 8.4, "largest_shift_A": 0.06, "mean_PBEsol_born_charge_along_a_b_c_e": [2.38, 2.38, 2.72]}, "Sn": {"mean_bond_A": 2.036, "shortest_bond_A": 2.025, "coordination": 6.0, "largest_shift_A": 0.0, "mean_PBEsol_born_charge_along_a_b_c_e": [4.95, 4.95, 3.71]}, "Ti": {"mean_bond_A": 1.949, "shortest_bond_A": 1.931, "coordination": 6.0, "largest_shift_A": 0.0, "mean_PBEsol_born_charge_along_a_b_c_e": [5.87, 5.87, 5.39]}, "O": {"largest_shift_A": 0.11, "mean_PBEsol_born_charge_along_a_b_c_e": [-2.54, -2.54, -2.5]}}, "framework's_bonds": {"ideal": 24, "lost": 0, "new": 0}, "valence_edge": {"over_the_mean_potential_at_the_oxygen_cores_eV": 121.84, "elements'_shares": {"O": 0.98}}, "conduction_edge": {"over_the_mean_potential_at_the_oxygen_cores_eV": 125.52, "elements'_shares": {"Ti": 0.86, "O": 0.08}}}, "changes": {"from": "Ruddlesden–Popper Sr₂TiO₄, stress-free", "1000 over the mean static permittivity": {"r²SCAN+rVV10": 21.6, "PBEsol": 25.6, "LDA": 24.9, "methods_agree_on_the_sign": "yes"}, "the permittivity between fields of ±1 MV/cm along the most polarisable axis": {"r²SCAN+rVV10": -38.4, "PBEsol": -53.9, "LDA": -39.9, "methods_agree_on_the_sign": "yes"}, "the gap, in eV": {"r²SCAN+rVV10": 1.25, "PBEsol": 1.3, "LDA": 1.37, "HSE06": 1.41, "dielectric-dependent hybrid": 1.67, "methods_agree_on_the_sign": "yes"}}, "second_code": {"method": "PBEsol in Quantum ESPRESSO 7.5, with PseudoDojo's norm-conserving potentials at 100 Ry, on VASP's PBEsol structure and k-points. It has its own optical permittivity, Born charges and forces, with the ions free only along VASP's responses to fields. A negative inverse means that this structure is unstable there.", "1000_over_each_principal_static_permittivity": {"VASP": [34.8, 36.1, 59.7], "Quantum ESPRESSO": [34.5, 35.8, 59.3]}, "mean_optical_permittivity": {"VASP": 4.39, "Quantum ESPRESSO": 4.37}, "its_pressure_less_VASP's_GPa": 0.0}, "r²SCAN+rVV10_structure": {"cell_A": [[3.956, 3.956, 0.0], [3.956, -3.956, 0.0], [0.0, 0.0, -12.589]], "fractional_positions": {"Sr": "0.0000 0.5000 0.1452; 0.0000 0.5000 0.8548; 0.5000 0.0000 0.1470; 0.5000 0.0000 0.8530; 0.0000 0.0000 0.6470; 0.0000 0.0000 0.3530; 0.5000 0.5000 0.6452; 0.5000 0.5000 0.3548", "Sn": "0.0000 0.5000 0.5000; 0.5000 0.5000 0.0000", "Ti": "0.5000 0.0000 0.5000; 0.0000 0.0000 0.0000", "O": "0.0000 0.5000 0.6636; 0.0000 0.5000 0.3364; 0.2560 0.2440 0.5000; 0.0000 0.0000 0.1584; 0.0000 0.0000 0.8416; 0.5000 0.0000 0.6584; 0.5000 0.0000 0.3416; 0.2440 0.2440 0.0000; 0.2560 0.7560 0.5000; 0.2440 0.7560 0.0000; 0.7440 0.2440 0.5000; 0.7440 0.7560 0.5000; 0.5000 0.5000 0.1636; 0.5000 0.5000 0.8364; 0.7560 0.7560 0.0000; 0.7560 0.2440 0.0000"}}, "notes_on_the_results": {"doubts": ["In r²SCAN+rVV10 a vibration is so flat that the space group, and the directions of any tilts or polarisation, aren't settled."]}, "run_times": ["a search with the learned potential PET-MAD (28 atoms): 99 s on 16 vCPUs (AMD EPYC).", "PBEsol permittivity and Born charges by perturbation theory in Quantum ESPRESSO (28 atoms): 2,480 s on 16 vCPUs (AMD EPYC).", "PBEsol forces on displaced atoms in Quantum ESPRESSO, 3 runs (28 atoms): 380 to 514 s each on 16 vCPUs (AMD EPYC, Intel Xeon)."]}